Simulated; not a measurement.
{"formula": "Mg2SeS", "space_group": "P3m1", "property": "point defect", "of": {"defect": "Mg vacancy", "site": ["Mg", "1a", 0, 0, 0]}, "method": {"name": "HSE06 supercell at one k-point, with the atoms held where r²SCAN left them after a search in PBEsol, and corrected for its size", "program": "VASP 6.6.1, with our DFT code for the band gap and the permittivities, and pydefect 0.10.1 for the correction", "known_error": "This sort of defect wasn't checked systematically, but donors' levels deeper than 0.1 eV were 0.3 eV from measured ones on average, and anion vacancies' 0.5 eV; it binds localised holes less deeply than our study in r²SCAN, by up to 2 eV in the widest gaps."}, "notes": ["The remaining notes are on the crystal's structure and ground state.", "The gap in r²SCAN is typically 20 to 30% too narrow, by our tests."], "caution": "Some of these results are doubtful; see the notes after them.", "structure": {"cell": {"a": 4.123, "c": 6.64}, "sites": [["Mg", "1a", 0, 0, 0], ["Mg", "1b", "1/3", "2/3", 0.4769], ["Se", "1a", 0, 0, 0.6111], ["S", "1b", "1/3", "2/3", 0.1073]], "relaxed_in": "r²SCAN", "starting_structure": "a calculated one from the Open Quantum Materials Database"}, "values": {"host_band_gap_eV": 3.86, "stable_charges": null, "transition_levels": [{"charges": "+2/-1", "above_valence_band_eV": null, "below_conduction_band_eV": null}, {"charges": "-1/-2", "above_valence_band_eV": 1.52, "below_conduction_band_eV": 2.33}]}, "ground_state": {"method": "r²SCAN", "program": "our DFT code", "energy_above_hull_meV_per_atom": 21, "magnetic_order": "none"}, "notes_on_the_results": {"notes": ["Charges from +4 to −2 were calculated, in a supercell of 48 atoms whose images lie 10.6 Å apart. There, at one mean-value k-point, away from Γ, VASP relaxed 45 defect structures with PBEsol, and then, with r²SCAN, the best at each charge that the defect held. A relaxation stops, often at its first step in the second functional, once it is predicted to gain under 4 meV more in the first or 8 meV in the second, and that gain is counted. One that runs out of steps may have up to 50 meV left. The size correction (after Kumagai and Oba) uses a static permittivity of 6.4 to 7.0 by axis. Of two sites it is on the one that is lowest at a charge of −2, by 0.01 eV in PBEsol. Its other charges were started only there, and on another site its levels may differ.", "VASP then ran HSE06 on five of the defect's structures and on the perfect cell, with the atoms held. Those are the states that were stable in r²SCAN or might become so, and the hybrid hasn't tested any other charge. The valence-band top is the perfect cell's highest level, moved by r²SCAN's step from its k-point to the true top, and the gap of 3.9 eV is HSE06's by our DFT code.", "As the Fermi level rises through the gap, the defect's charge seems to go from +2 to −1, then −2. (+2/−1) isn't settled: at a charge of 0, a further hole may well be held like the one before it, but this method can't show by how much. Whatever that state's energy, the charges +1 and −1 cross 0.89 eV above the valence-band top and 2.97 eV below the conduction-band bottom, so the acceptor level is at least that deep. The charge of +2 may not be stable at all, since the state at a charge of 0 may lie lower. (−1/−2) lies 1.52 eV above the valence-band top and 2.33 eV below the conduction-band bottom.", "Counting from the valence-band top, the study from r²SCAN's energies, in the same gap, has (+2/−1) unsettled at 0.73 eV; (−1/−2) at 2.14 eV. That study's energy at a charge of −1 isn't plain r²SCAN's, whose self-interaction tends to spread a carrier. The trapped hole's energy is taken from its orbital, as calculated in the same structure without that carrier. Not all of that study's levels are settled.", "At a charge of −2, its 3 nearest S (at first 2.48 Å away) move about 0.15 Å outwards, and its nearest Se (at first 2.58 Å away) moves by under 0.05 Å on average. At a charge of −1, with one unpaired electron and 78% of the atoms' spin on one Se, its 3 nearest S (at first 2.48 Å away) move about 0.1 Å outwards, and its nearest Se (at first 2.58 Å away) moves about 0.2 Å outwards. At a charge of +2, one Se atom nearby moves 3.0 Å, into the empty site, and then has 3 S at 2.50 Å.", "With self-interaction taken out, the study in r²SCAN traps a hole 2.14 eV from the valence-band top, at a charge of −1. Methods can differ by half an eV or more on such a carrier, even on one structure.", "At a charge of +4, +2 and 0 at least one starting structure didn't settle, or rearranged the whole cell, and is left out. At a charge of 0 or above, the vacancy's holes can bond the anions around it in many ways. So further starting structures brought those anions together, or moved one towards the empty site. The most promising new structures, if any, were also relaxed in r²SCAN, and count where it finds them clearly lower. A still lower one isn't ruled out.", "These further numbers aren't settled. By HSE06's own states, at +3, +2, +1, −1 and −2, (+2/−1) lies 1.00 eV above the valence-band top.", "At a charge of +2 it has in effect become Se on Mg's site beside a vacancy of Se. No barrier to that change was calculated, so a plain vacancy may persist, with other levels. Only the nearest neighbours are listed, so longer bonds may be left out.", "HSE06 often makes so wide a gap too narrow, by a few tenths of an eV or, in the widest, by over 2 eV, so levels may lie further from one edge or both than is given, and one just inside the true gap may be missed."]}, "run_times": {"this_property": ["Our DFT code, r²SCAN single point (4 atoms, 144 k-points): 3 s on 4 vCPUs (AMD EPYC).", "Our DFT code, HSE06 single point with band energies (4 atoms, 75 k-points, bands at 1 k-point): 10 s on 16 vCPUs (AMD EPYC).", "Our DFT code, r²SCAN single point with band energies (4 atoms, 240 k-points, bands at 4 k-points): 6 s on 4 vCPUs (AMD EPYC).", "Our DFT code, r²SCAN DFPT Γ-point phonons, permittivity and Born charges with their ground state (4 atoms, 144 k-points, further k-points of its own for the field's response): 18 s on 4 vCPUs (AMD EPYC).", "pydefect, finite-size charge corrections, 56 runs: 2 to 5 s each on 4 vCPUs (AMD EPYC), summing to 2.3 min.", "Its runs, timed or not, include those on the perfect crystal, and the semilocal search for the defect's structures."]}}